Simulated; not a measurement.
{"formula": "Ag2GeTe2Se", "space_group": "Cmc2_1", "property": "surface energy and band edges", "of": {"face": "(0 0 1)", "terminations": ["Ag2Ge, with 2 Te at 0.75 Å beneath it as cut", "Se, with 2 Te at 0.27 Å beneath it as cut"]}, "method": {"name": "r²SCAN+rVV10 on a slab", "program": "dft"}, "notes": ["The cut breaks 4.1 Ag–Te (2.75 Å) and 2.0 Ge–Se (2.53 Å) bonds per nm², for the two new faces together.", "The slab's two sides differ, so its energy and stress are their means, and any pair of numbers is in the order of the terminations.", "The slab is bare and stoichiometric. A learned potential (PET-OMat) chose its cut.", "The values leave out spin–orbit coupling.", "The remaining notes are on the crystal's structure and ground state.", "r²SCAN+rVV10 puts Cu's and Ag's filled d levels too high, so such a compound's gap is typically 0.6 to 1.1 eV too narrow, and can close."], "caution": "Some of these results are doubtful; see the notes after them.", "values": {"mean_surface_energy_J_per_m2": null, "ionisation_energy_eV": null, "electron_affinity_eV": null}, "structure": {"cell": {"a": 13.163, "b": 7.478, "c": 7.023}, "sites": [["Ag", "8b", 0.1513, 0.165, 0], ["Ge", "4a", 0, 0.3503, 0.4902], ["Te", "8b", 0.1616, 0.1884, 0.3897], ["Se", "4a", 0, 0.3504, 0.851]], "relaxed_in": "r²SCAN+rVV10", "starting_structure": "a calculated one from the Alexandria database", "slab": {"atoms": 36, "thickness_A": 21.1, "surface_cell": {"a": 7.48, "b": 7.57, "gamma": 60.4}}}, "ground_state": {"method": "r²SCAN+rVV10", "program": "dft", "energy_above_hull_meV_per_atom": 44, "magnetic_order": "none"}, "notes_on_the_results": {"notes": ["As cut, the slab seems to have an electric field inside, from a polar cut or from charge that passes between its sides, and it wasn't relaxed. Another termination of this face needn't have one. Such a field tilts a slab's levels, and makes its energy depend on its thickness. So its figures are unreliable, and none is given as a value."], "on_the_method": {"known_error": "None applies, since it gives no value."}}, "run_times": {"this_property": ["The learned potential PET-OMat, first guess at the structure, which DFT may not use (12 atoms): 15 s on 4 vCPUs (AMD EPYC).", "The learned potential PET-OMat, screening and relaxations of candidate slabs, 3 runs (at most 128 atoms): from 59 s (1 face) to 4.3 min (12 faces) on 16 vCPUs, summing to 6.5 min.", "r²SCAN+rVV10 relaxation in a fixed cell, 2 runs (24 atoms, 12 k-points, cell with vacuum, 6 steps): 74 s to 2.2 min each on 4 vCPUs.", "r²SCAN+rVV10 relaxation in a fixed cell (36 atoms, 12 k-points, cell with vacuum, 6 steps): 5 s on one H100 GPU.", "r²SCAN+rVV10 single point, 7 runs: from 14 s (12 atoms, 80 k-points) to 2.4 min (36 atoms, 16 k-points, cell with vacuum) on 4 vCPUs, summing to 8.8 min.", "r²SCAN+rVV10 single point, 2 runs: 33 s (12 atoms, 640 k-points) and 74 s (36 atoms, 64 k-points, cell with vacuum) on 16 vCPUs (AMD EPYC).", "r²SCAN+rVV10 single point with band energies (36 atoms, 16 k-points, bands at 16 k-points, cell with vacuum): 5 s on one H100 GPU.", "r²SCAN+rVV10 single point with band energies (12 atoms, 64 k-points, bands at 1 k-point): 31 s on 4 vCPUs (Intel Xeon Platinum 8488C).", "HSE06 single point with band energies, 2 runs (12 atoms, 48 k-points): 59 s (bands at 5 k-points) and 2.2 min (bands at 4 k-points) on 16 vCPUs.", "HSE06 single point (12 atoms, 48 k-points): 3.0 min on 16 vCPUs (AMD EPYC).", "r²SCAN+rVV10 single point with band energies (12 atoms, 48 k-points, bands at 1 k-point): 26 s on 4 vCPUs (AMD EPYC).", "r²SCAN+rVV10 single point with band energies, 2 runs (cell with vacuum): 68 s (36 atoms, 16 k-points, bands at 16 k-points) and 8.1 min (72 atoms, 40 k-points, bands at 17 k-points) on 16 vCPUs (AMD EPYC).", "r²SCAN+rVV10 single point, 2 runs (24 atoms, 9 k-points, cell with vacuum): 34 to 35 s each on 4 vCPUs (AMD EPYC).", "r²SCAN+rVV10 single point, 7 runs: from 28 s (24 atoms, 60 k-points) to 5.9 min (72 atoms, 40 k-points, cell with vacuum) on 16 vCPUs (AMD EPYC), summing to 19 min.", "HSE06 single point, 2 runs (24 atoms, 9 k-points, cell with vacuum): 89 to 97 s each on 16 vCPUs (AMD EPYC).", "r²SCAN+rVV10 relaxation in a fixed cell, 4 runs (cell with vacuum): from 53 s (36 atoms, 12 k-points, 6 steps) to 7.3 min (72 atoms, 6 k-points, 14 steps) on 16 vCPUs, summing to 17 min.", "Together these used 18 vCPU-hours and 10 s of an H100.", "These runs were for 4 cuts of its faces together."]}}